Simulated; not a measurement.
{"step": "SiHCl3* → SiHCl2* + Cl*", "covered_by": "Si*, 3 in the cell, or 2.6 a nm²", "face": "NiSi(111)", "about": "Part of a network of reactions for the thermal atomic layer deposition of NiSi on itself. The slab was cut from the crystal at rev-vdW-DF2's lattice (a = 5.156, b = 3.364, c = 5.600 Å), and is 8.2 Å thick, with its lowest 57% of atoms held and Ni and Si outermost. In rev-vdW-DF2 it had the lowest surface energy, by only 1 to 3%, of 39 endings of 9 low-index faces that aren't polar, each in its smallest cell, at chemical potentials midway between those of the film's equilibria with its two neighbouring solids. In rev-vdW-DF2's tests of this slab with Cl, CO and an adatom, a finer k-mesh than the energies' moved an energy of adsorption by up to 0.01 eV (0.8%), a wider cell (where the site was the same) by 0.009 eV (0.7%), and more held layers by 0.03 eV (2.3%), where the percentages are of those energies' mean size.", "method": "Plane-wave PAW DFT in our DFT code. rev-vdW-DF2 made the structures and vibrations, from starts that learned potentials proposed, and r²SCAN+rVV10, optB88-vdW and RPBE are single points on those structures. optB88-vdW is close kin to rev-vdW-DF2, so their agreement shows little. RPBE has no dispersion, so it binds large fragments too weakly, to the slab and to each other. A star marks what is adsorbed. Energies are electronic, with no zero-point energy unless they say so. PET-MAD ran with D3 dispersion. The slab is Ni42Si48, with its lowest 51 atoms held, in a cell of 1.16 nm² by 27.5 Å, with a dipole correction. Its k-mesh is 2×2 shifted for structures and 3×3 shifted for energies, which are extrapolated from a Gaussian smearing of 0.2 eV. Each energy had a search for lower electronic states. rev-vdW-DF2's also tested for a magnet, and the other methods have spin only where it found one. In a bond or a structure the slab's atoms are marked (s) and the layer's (l), and z is from the slab's highest atom under the layer alone. Atoms count as bonded within 1.22 times the sum of their covalent radii plus 0.1 Å, and hollows of different stacking aren't told apart. Wavenumbers are with the slab held still, so by the reduced mass the stretch of a bond to one of its atoms is too low, by up to about half where that atom is much the lighter. The layer is held still too, so the stretch of a heavy atom's bond to one of its light atoms can be several times too low. The layer serves as the surface. Its atoms stay near their places in the lowest arrangement found in which all touch the slab, and none of the slab's moves by over about 1.8 Å. Each energy is taken against that layer alone. Whatever the equation names is added to the whole layer. Whether such a layer would form, or last at a process's temperature, isn't tested here. Each reactant and product is at its lowest found, in a cell of its own with the whole layer. But SiHCl3* was sought by landing the free molecule, so a lower form may lie behind a barrier. A path may pass through such a form, and the values still count from the given one.", "the_layer_alone_in_rev-vdW-DF2": {"copies_by_their_bonds": {"Si to 2 Ni and 3 Si": 3}}, "search": "The learned potential PET-MAD began 18 scans and 40 guesses with the bonds half made, and refined the lowest. DFT tried 1 of its lowest paths, and a lower one may exist. Moves between sites are taken to be faster than the step.", "known_errors": ["Against 15 barriers of small molecules on Ru, Rh, Ir and NiAl, derived from measurements (three are those of functionals that match molecular beams, one of them RPBE), the mean absolute error was 0.41 eV (46% of the mean size) in rev-vdW-DF2, 0.50 (55%) in r²SCAN+rVV10, 0.35 (39%) in optB88-vdW and 0.16 (18%) in RPBE. On average rev-vdW-DF2 put the 7 from the gas 0.56 eV (77%) too low, the 5 splittings on the surface 0.29 eV (31%) too low and the 3 recombinations 0.28 eV (22%) too high. In rev-vdW-DF2, 29 differences between them of over 0.2 eV (0.87 on average) were 58% off, and 86% had the right sign. So rev-vdW-DF2 missed our pass mark (0.2 eV and 25%, with differences under 50% off and 85% right in sign). RPBE met it. Trends between faces are barely tested. No measured case had a halogen, a precursor or a large ligand, or was on Mo or a silicide.", "That check is of clean faces. Among spectators only two values were checked, water's binding among O on Ru and CO's barrier to burning among O on Rh (with 0.44 of a layer, against the measured 0.5), and the mean absolute error was 0.18 eV (20% of the mean size) in rev-vdW-DF2, 0.33 (37%) in r²SCAN+rVV10, 0.18 (21%) in optB88-vdW and 0.27 (30%) in RPBE. These are too few for a pass.", "A lower arrangement may exist. A fragment that is no step's reactant has seldom had such a start.", "Of 161 random states and tops on covered faces, a search twice as long from another seed found one lower by over 0.1 eV for 29 (18%), by 1.12 eV at most, and only a higher one for 25. It found one for 1 of the 2 that had none.", "In 14 random cases with no spin in the narrower cells, VASP's r²SCAN+rVV10 gave the saddles' heights over their two ends within 0.008 eV of this program's on average (1.0% of their mean size), and 0.04 eV at worst."], "outcome": "The top is a saddle that was converged on DFT's forces, with a negative curvature along its mode. DFT relaxations from its two sides gave the structures before and after it. Those could stop at 0.05 eV/Å, so either may be a shelf and no true minimum.", "top_above_the_reactants_eV": {"covered": {"rev-vdW-DF2": 1.15, "r²SCAN+rVV10": 1.28, "optB88-vdW": 1.23, "RPBE": 1.42, "range": "0.27 eV, 21% of their mean size (0.13 eV without RPBE)"}}, "top_above_the_free_molecule_eV": {"covered": {"rev-vdW-DF2": 0.75, "r²SCAN+rVV10": 0.86, "optB88-vdW": 0.71, "RPBE": 1.65, "range": "0.94 eV, 95% of their mean size (0.15 eV without RPBE)", "signs": "agree"}}, "top_above_the_products_eV": {"covered": {"rev-vdW-DF2": 1.9, "r²SCAN+rVV10": 2.12, "optB88-vdW": 1.94, "RPBE": 2.15, "range": "0.25 eV, 12% of their mean size (0.22 eV without RPBE)"}}, "reaction_energy_eV": {"covered": {"rev-vdW-DF2": -0.75, "r²SCAN+rVV10": -0.85, "optB88-vdW": -0.71, "RPBE": -0.73, "range": "0.14 eV, 18% of their mean size (0.14 eV without RPBE)", "signs": "agree"}, "clean": {"rev-vdW-DF2": -1.39, "r²SCAN+rVV10": -1.56, "optB88-vdW": -1.38, "RPBE": -1.21}}, "rates": {"about": "By transition-state theory, at kT/h over the highest in free energy of the top and the two sides, with no tunnelling, diffusion or count of equivalent paths. Where two fragments meet, a constant is per site, and is to be multiplied by both coverages. The adsorbate's atoms vibrate harmonically on a rigid slab, with imaginary modes and those under 50 cm⁻¹ raised to that, which understates the entropy of what is loosely bound. They leave out the layer's own vibrations and the entropy of its arrangements.", "°C": [200, 300, 400], "forward": {"rev-vdW-DF2_zero_point_change_to_the_top_eV": -0.05, "rev-vdW-DF2_prefactor_over_the_top_at_300_°C_per_s": "1.4e+12", "log10_rate_constant_per_s": {"rev-vdW-DF2": [0.4, 2.4, 3.9], "r²SCAN+rVV10": [-1.0, 1.3, 3.0], "optB88-vdW": [-0.5, 1.8, 3.3], "RPBE": [-2.5, 0.1, 1.9], "range": [2.9, 2.3, 2.0], "range_without_RPBE": [1.4, 1.1, 0.9]}}, "backward": {"rev-vdW-DF2_zero_point_change_to_the_top_eV": -0.03, "rev-vdW-DF2_prefactor_over_the_top_at_300_°C_per_s": "3.0e+12", "log10_rate_constant_per_s": {"rev-vdW-DF2": [-7.4, -3.9, -1.5], "r²SCAN+rVV10": [-9.9, -5.9, -3.2], "optB88-vdW": [-7.9, -4.3, -1.8], "RPBE": [-10.2, -6.2, -3.4], "range": [2.8, 2.3, 1.9], "range_without_RPBE": [2.5, 2.0, 1.7]}}, "from_the_gas": {"about": "Of an ideal gas that is trapped at every collision, and then either leaves or takes this step, on 15 sites a nm².", "collisions_per_site_and_s_at_10_Pa": [6900.0, 6300.0, 5800.0], "log10_chance_per_collision": {"rev-vdW-DF2": [-11.9, -10.3, -9.2], "r²SCAN+rVV10": [-13.1, -11.4, -10.1], "optB88-vdW": [-11.4, -10.0, -8.9], "RPBE": [-21.5, -18.3, -16.0], "range": [10.1, 8.3, 7.1], "range_without_RPBE": [1.7, 1.4, 1.2]}}}, "in_rev-vdW-DF2": {"apart": {"SiHCl3*": "no bond to the slab", "Cl*": "Cl to 1 Si", "SiHCl2*": "Si to 1 Si"}, "along_the_path": {"before": {"eV_against_the_top_on_the_structures_mesh": -1.12, "parting_Si2–Cl5_Å": 2.05, "bonded": "no bond to the slab"}, "top": {"eV_against_the_top_on_the_structures_mesh": 0.0, "parting_Si2–Cl5_Å": 2.27, "bonded": "Si to 1 Ni; Cl to 1 Si"}, "after": {"eV_against_the_top_on_the_structures_mesh": -1.19, "parting_Si2–Cl5_Å": 3.68, "bonded": "Si to 1 Ni; Cl to 1 Si"}}, "at_the_top": {"bonds_to_the_slab_Å": {"Si2–Ni(s)": [2.7], "Cl5–Si(s)": [2.6]}, "own_bonds_Å": {"Cl1–Si2": 2.08, "Si2–H3": 1.5, "Si2–Cl4": 2.09, "Si2–Cl5": 2.27}, "bader_charge_e": -0.33, "bader_charges_e": {"Cl1": -0.73, "Si2": 2.37, "H3": -0.59, "Cl4": -0.72, "Cl5": -0.65}, "work_function_eV": {"the_layer_alone": 4.85, "with_it": 5.48}, "wavenumbers_cm-1": "165i 25 31 51 71 84 147 168 219 241 415 510 655 786 2003"}}, "notes": ["SiHCl3* is taken as it lands from the gas, with no full bond from its Si to the slab. A form with one may be much lower, and may be the one in which it lands on another face.", "In RPBE the reactant lies above the free molecule at this structure, so barriers and rates from that state mean little there."], "run_times": ["a search for a fragment's layers with the learned potential PET-MAD (111 atoms): 1,681 s on 16 vCPUs (AMD EPYC).", "anneals by molecular dynamics, and relaxations with a learned potential, and not DFT (93 atoms): 109 s on one shared H100.", "relaxations with a learned potential, and not DFT (93 atoms): 1 s on one shared H100.", "rev-vdW-DF2 relaxation of a slab in our DFT code, 2 runs (93 atoms): 56 to 58 s each on 16 vCPUs (AMD EPYC).", "rev-vdW-DF2 single point on a slab in our DFT code, with a search for lower electronic states, 4 runs (93 to 98 atoms): 30 to 416 s each on 16 vCPUs (AMD EPYC).", "a search for a fragment's poses with the learned potential PET-MAD (98 atoms): 601 s on 16 vCPUs (Intel Xeon).", "a search for a step's saddles with the learned potential PET-MAD (98 atoms): 1,890 s on 16 vCPUs (Intel Xeon).", "rev-vdW-DF2 search for a saddle and its ends in our DFT code, with the learned potential PET-MAD choosing the steps (98 atoms): 590 s on 16 vCPUs (AMD EPYC).", "r²SCAN+rVV10 single point on a slab in our DFT code, with a search for lower electronic states, 2 runs (93 to 98 atoms): 434 to 447 s each on 16 vCPUs (AMD EPYC, Intel Xeon).", "optB88-vdW single point on a slab in our DFT code, with a search for lower electronic states, 2 runs (93 to 98 atoms): 59 to 167 s each on 16 vCPUs (AMD EPYC, Intel Xeon).", "RPBE single point on a slab in our DFT code, with a search for lower electronic states, 2 runs (93 to 98 atoms): 44 to 75 s each on 16 vCPUs (AMD EPYC, Intel Xeon).", "rev-vdW-DF2 force constants of an adsorbate by finite differences in our DFT code (98 atoms): 632 s on 16 vCPUs (AMD EPYC)."]}